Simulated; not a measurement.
{"formula": "NiPtZn6", "space_group": "Fmmm", "property": "optical response and colour of a metal", "method": {"name": "r²SCAN", "program": "dft", "known_error": "In our tests on 21 metals, its reflectance near 633 nm missed the measured one by 4 percentage points in the median, but by 19 to 28 in copper, TiN and AuAl₂, and in an earlier test by 38 in VN."}, "notes": ["The spectrum is that of independent particles, without local fields or spin–orbit coupling. The free electrons' damping isn't calculated, but taken as 0.1 eV. The transitions between bands are smeared by 0.1 eV, and their lifetimes, which would smooth peaks and dips, are left out.", "A reflectance is a flat surface's at normal incidence, and the colour is that of its mirror reflection in daylight. They and ε are means over polarisations. The film is free-standing and has that mean ε, and the sunlight is AM1.5G. The sphere is far smaller than the wavelength, and a value for a range is a mean over photon energy.", "The lowest plasmon is taken as the first energy at which ε₁ rises through zero with an ε₂ under 2, or under 5 if that zero is sharp. The strongest peak of energy loss can lie far higher. Over 8 eV ε₁ often grazes zero, so the plasmon can be many eV wide, and another zero could have counted. Its energy hasn't been tested against measurement."], "values": {"unscreened_plasma_energy_of_free_electrons_eV": 7.3, "least_unscreened_plasma_energy_over_polarisations_eV": 6.54, "polarisation_of_plasmon_and_onset": "along b", "lowest_plasmon_eV": 14.09, "interband_onset_eV": null, "reflectance_percent": {"450 nm": 61, "550 nm": 67, "633 nm": 67, "650 nm": 68}, "permittivity_at_633_nm": {"ε1": -12, "ε2": 18}, "interband_ε2": {"0.5 eV": 58, "0.75 eV": 50, "1 eV": 36, "1.25 eV": 25, "1.5 eV": 19, "2 eV": 17, "3 eV": 11, "5 eV": 8.8}, "plasmonic_quality_−ε1/ε2_at_633_nm": 0.66, "colour_CIELAB": {"L*": 85, "a*": 0, "b*": 5, "C*": 5}, "sunlight_absorbed_by_an_opaque_piece_percent": 27, "daylight_through_a_10_nm_film_percent": 25, "width_of_hyperbolic_range_eV": 0.0, "absorption_of_a_small_sphere_in_water_um2_per_um3": {"400 to 700 nm": 16, "700 to 1350 nm": 3.2}, "mean_interband_ε2_from_800_to_2500_nm": 36}, "structure": {"cell": {"a": 5.468, "b": 7.383, "c": 10.656}, "sites": [["Ni", "4a", 0, 0, 0], ["Pt", "4b", 0, 0, 0.5], ["Zn", "8i", 0, 0, 0.2447], ["Zn", "16j", 0.25, 0.25, 0.1205]], "relaxed_in": "r²SCAN", "starting_structure": "a calculated one from the Alexandria database"}, "ground_state": {"method": "r²SCAN", "program": "dft", "energy_above_hull_meV_per_atom": 86, "magnetic_order": "none"}, "notes_on_the_results": {"notes": ["The free electrons' plasma energy is 7.30 eV (6.5 along a, 8.0 along b and 7.2 along c). The plasmon is given for light polarised along b, where the crystal conducts best. With the transitions between bands, the lowest plasmon lies at 14.09 eV, where that polarisation's ε₁ rises through zero and ε₂, with the free electrons' part, is 1.3.", "For light polarised along b, the ε₂ of the transitions between bands is already over 1 at 0.3 eV, the lowest energy that is looked at, so no onset is given. A clear window, in which it stays under 1 just above the plasmon, is looked for only where the plasmon lies under 5 eV.", "At 633 nm, by axis, ε is −5.9 + 17i along a, −17 + 16i along b and −12 + 19i along c. Depending on the polarisation, it reflects 59% along a, 75% along b and 67% along c, a contrast of 16 points.", "The absorption of a small sphere of it in water has no strong, clear peak between 0.5 and 5 eV, but rises to 63 μm² per μm³ by 5 eV. The sphere's plasmon needs ε₁ near −3.5 and a small ε₂."]}, "run_times": {"this_property": ["r²SCAN single point with independent-particle optics (8 atoms, 512 k-points, 101 bands, k·p interpolation between the k-points): 2.2 min on 4 vCPUs (Intel Xeon)."]}}